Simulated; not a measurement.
{"formula": "ScIrO4", "space_group": "P2_1/c", "property": "magnetocrystalline anisotropy and orbital moments", "method": {"name": "r²SCAN with spin–orbit coupling, by second variation with a local stand-in for r²SCAN's exchange–correlation kernel in the spins' response", "program": "dft", "known_error": "Our tests hardly cover such a crystal, and so don't give its error."}, "notes": ["Orbital moments are means over a site's atoms, within atomic spheres, in second variation, and positive where parallel to the atom's spin.", "With 4d and 5d ions we have set three insulators against measurements, whose sizes are uncertain by a factor of two or three. For SrRu₂O₆ and NaOsO₃ r²SCAN gave the measured easy axis, but a smaller size, by up to about five times, or fifteen with canting left out. For (NH₄)₂ReF₆, with rubidium standing in for its ammonium, it gave about twice the size that a powder's susceptibility suggests, and the other sign.", "The finest k-mesh has 432 points, with 150 empty bands and a smearing of 0.05 eV.", "The anisotropy is for 0 K, and includes the dipolar energy. We haven't tested the orbital moments against measurements.", "An element's sites are numbered as they come in the structure.", "The remaining notes are on the crystal's structure and ground state.", "The ground state's two gaps alone don't show whether spin–orbit coupling has inverted the bands.", "With spin–orbit coupling a gap in r²SCAN is usually too narrow, unless the bands are inverted, so it needn't be nearer the real one than the gap without.", "The magnetic orders were compared without spin–orbit coupling, which is strong on Ir, and can change which is lowest.", "r²SCAN can choose the wrong magnetic order, or give one to a crystal that really has none."], "caution": "Some of these results are doubtful; see the notes after them.", "structure": {"cell": {"a": 7.371, "b": 5.149, "c": 7.178, "beta": 100.23}, "sites": [["Sc", "4e", 0.1594, 0.241, 0.3579], ["Ir", "4e", 0.333, 0.7429, 0.1952], ["O", "4e", 0.0955, 0.5667, 0.1904], ["O", "4e", 0.2016, 0.0573, 0.1035], ["O", "4e", 0.3247, 0.5992, 0.9417], ["O", "4e", 0.4339, 0.0918, 0.8088]], "relaxed_in": "r²SCAN", "starting_structure": "a calculated one from the Alexandria database"}, "values": {"anisotropy_constant_MJ_per_m3": 28.7, "anisotropy_energy_meV_per_magnetic_atom": 12, "easy_axis": "[0.40 0 1]", "hard_axis": "b", "direction_is_clear_of_the_known_error": null, "orbital_moments_μB": {"spins along [0.40 0 1]": {"Ir": 0.139, "O1": 0.008, "O2": 0.014, "O4": 0.015}, "spins along [4 0 −1]": {"Ir": 0.017, "O1": 0.006, "O2": 0.012, "O4": 0.018}}}, "ground_state": {"method": "r²SCAN", "program": "dft", "energy_above_hull_meV_per_atom": 29, "magnetic_order": "antiferromagnetic"}, "notes_on_the_results": {"notes": ["In the calculated order, spins are parallel out to 3.55 Å, and opposed in all of the Ir–Ir pairs at 3.59 Å and in all at 4.76 Å. The real crystal's pattern can be another.", "These values may be far off, even in sign, since it is an insulator whose Ir has 3 of one spin's d orbitals, and 1 of the other's, over 80% full. In a 4d or 5d ion with four d electrons, spin–orbit coupling may really cancel the moment.", "Spin–orbit coupling is added to the collinear state by second variation. In r²SCAN the spin moments within atomic spheres are Ir ±0.68, O1 ±0.08, O2 ±0.11, O4 ±0.30 μB. Without spin–orbit coupling, and on a rough k-mesh, the gap is about 0.3 eV.", "The easiest direction comes out as [0.40 0 1]. Spins along [4 0 −1] cost 12.01 meV per magnetic atom more, and along b, the hardest, 14.79. The barrier between the first two is K = 28.70 MJ/m³, to within about 0.19 from the k-points and their smearing.", "In meV per magnetic atom, the energy along [4 0 −1] less that along [0.40 0 1] is made of +12.02 from spin–orbit coupling in second variation and −0.01 from the dipolar fields of every atom's moment, an anion's too (without a sample's shape). Half the change in each element's spin–orbit energy is Sc +0.00, Ir +14.22, O +0.08. That splits what two elements cause together equally between them, and would add up to the first part if second order were exact.", "The DFT code's own check of how the spins respond is poor here, so second variation may be far off a self-consistent result.", "The remaining notes are on the crystal's structure and ground state.", "Without a U, the gap in r²SCAN of a compound with moments on an open d shell can be several times too narrow.", "By the formula's charges, its Ir has four 5d electrons, and in an octahedron spin–orbit coupling usually leaves such an ion with no moment (J = 0). So the real crystal may well have no moments on Ir, and no order of them. In our tests K₂OsBr₆ and Ba₂YIrO₆ kept their moments even with the coupling, though both are really non-magnetic (Warzanowski et al., doi:10.1103/PhysRevB.108.125120, 2023; and Hammerath et al., arXiv:1707.06027, 2017)."]}, "run_times": {"this_property": ["r²SCAN single point with force-theorem magnetic anisotropy, 2 runs (24 atoms, 54 k-points, spin-polarised): 68 s and 8.6 min (432-point k-mesh for the non-self-consistent bands) on 16 vCPUs.", "pymatgen, Ewald sums of magnetic dipoles: 1 s on 4 vCPUs (Intel Xeon).", "Together these used 2.6 vCPU-hours."]}}